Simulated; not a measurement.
{"formula": "HfTi2Ir2In3", "space_group": "Amm2", "property": "orbital make-up of the electronic states", "method": {"name": "r²SCAN, with Löwdin's projections of the states", "program": "our DFT code", "known_error": "In our tests on 61 crystals, our DFT code and VASP agreed within 0.05 eV on a centre and 1 point on a share nine times in ten, but another choice of orbitals often changes a share by 10 to 60% of itself, and typically moves a centre by 0.1 eV, or by 0.3 for an early metal's d and 0.7 for a metal's p."}, "notes": ["Our DFT code projects the states on free atoms' orbitals, made orthogonal by Löwdin's method, and our own script averages over energy, so counts and shares are approximate.", "A shell's centre is the mean energy of the middle 80% of its filled states, over all its element's atoms, and its marks are the means around their 10% and 90% points. Its count includes its share of the bonds, so a formally empty shell has one too.", "Energies are from the Fermi level, and states are counted down to −12 eV, or −17 for Hf 5d, Ti 3d, In 5s and In 5p. A shell may have gaps between its marks, so its centre is a mean and needn't be a level. Weight in a distant band can pull a mark far out, and the centre too.", "Densities of states are of both spins, and are converged to about 5%, except beside narrow peaks and in dips. Those at the Fermi level are averaged over about 0.1 eV, so beside a steep edge they take in its tail.", "The rest of the states lies in shells that aren't named, such as most elements' outer s, or in no orbital, as between the atoms. Most metals' empty p shells aren't projected on, so their neighbours' counts and shares take in part of that weight.", "These states are calculated without spin–orbit coupling, which would split Hf 5d, In 5p and Ir 5d."], "structure": {"cell": {"a": 3.091, "b": 12.835, "c": 7.405}, "sites": [["Hf", "2a", 0, 0, 0], ["Ti", "4d", 0, 0.2091, 0.3697], ["Ir", "4e", 0.5, 0.1703, 0.0821], ["In", "2b", 0.5, 0, 0.3522], ["In", "4e", 0.5, 0.1191, 0.6956]], "relaxed_in": "r²SCAN", "starting_structure": "a calculated one from the Open Quantum Materials Database"}, "values": {"filled_shells": {"Hf 5d": {"electrons_per_atom": 3.1, "centre_eV": -3.12, "lower_mark_eV": -6.0, "upper_mark_eV": -0.7}, "Ti 3d": {"electrons_per_atom": 2.8, "centre_eV": -2.32, "lower_mark_eV": -5.0, "upper_mark_eV": -0.5}, "Ir 5d": {"electrons_per_atom": 7.9, "centre_eV": -3.5, "lower_mark_eV": -4.9, "upper_mark_eV": -2.0}, "In 5s": {"electrons_per_atom": 1.1, "centre_eV": -6.46, "lower_mark_eV": -9.2, "upper_mark_eV": -2.3}, "In 5p": {"electrons_per_atom": 2.3, "centre_eV": -3.51, "lower_mark_eV": -7.5, "upper_mark_eV": -0.8}}, "states_at_the_fermi_level_per_eV_per_atom": 0.24, "mean_states_per_eV_per_atom_in_ranges_from_the_fermi_level": {"−1.5 to 0 eV": 0.5, "−0.3 to 0 eV": 0.21, "0 to 0.3 eV": 0.46, "0 to 1.5 eV": 1.0}, "shares_at_the_fermi_level_percent": {"Ti 3d": 50, "In 5p": 18, "Hf 5d": 14, "Ir 5d": 11, "In 5s": 2, "the rest": 4}, "states_at_the_fermi_level_per_eV_per_atom_of_its_element": {"Hf 5d": 0.27, "Ti 3d": 0.48, "Ir 5d": 0.11, "In 5s": 0.015, "In 5p": 0.11}}, "ground_state": {"method": "r²SCAN", "program": "our DFT code", "energy_above_hull_meV_per_atom": 15, "magnetic_order": "none"}, "notes_on_the_results": {"notes": ["Within 1.5 eV of the Fermi level the density of states, per eV and atom and averaged over about 0.1 eV, is highest (1.74) at +1.20 eV. Within 1.5 eV of the Fermi level it is lowest (0.19) at −0.10 eV."]}, "run_times": {"this_property": ["Our DFT code, r²SCAN single point with density of states (8 atoms, 432 k-points, 2,100-point k-mesh for the density of states): 37 s on 16 vCPUs (AMD EPYC)."]}}